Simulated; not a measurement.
{"formula": "LiMn3Al2O6(OH)6", "space_group": "C2/m", "property": "band gap", "method": {"name": "HSE06, without phonons or spin–orbit coupling", "program": "dft", "known_error": "In our tests on 44 magnetic insulators of 3d metals, HSE06 missed the measured gap, mostly an edge of absorption, by 0.7 eV on average, and was usually too wide."}, "notes": ["Excitations within a partly filled d shell can absorb light far below this gap.", "The remaining notes are on the crystal's structure and ground state.", "r²SCAN+U+rVV10 can choose the wrong magnetic order, or give one to a crystal that really has none."], "structure": {"cell": {"a": 5.1, "b": 8.65, "c": 9.555, "beta": 100.19}, "sites": [["Li", "2a", 0, 0, 0], ["Mn", "2d", 0, 0.5, 0.5], ["Mn", "4h", 0, 0.1649, 0.5], ["Al", "4g", 0, 0.3329, 0], ["O", "4i", 0.1682, 0, 0.6093], ["O", "4i", 0.3275, 0, 0.8964], ["O", "8j", 0.2051, 0.331, 0.6002], ["O", "8j", 0.2156, 0.1803, 0.1042], ["H", "4i", 0.2686, 0, 0.7936], ["H", "8j", 0.2419, 0.1748, 0.2074]], "relaxed_in": "r²SCAN+U+rVV10 (U = 1.7 eV on Mn)", "starting_structure": "a calculated one from the Materials Project"}, "values": {"band_gap_eV": 2.55, "gap_type": null, "least_direct_gap_eV": null, "sizes_of_the_largest_moments_within_atomic_spheres_μB": {"Mn": 3.37}}, "ground_state": {"method": "r²SCAN+U+rVV10", "program": "dft", "energy_above_hull_meV_per_atom": 0, "band_gap_eV": 1.23, "magnetic_order": "antiferromagnetic"}, "notes_on_the_results": {"notes": ["Whether the gap is direct is left open, since the calculated cell, of 48 atoms, is nearly 6 copies of a smaller one, whose bands it folds together."]}, "run_times": {"this_property": ["HSE06 single point with band energies (48 atoms, 16 k-points, bands at 4 k-points, spin-polarised): 70 s on 16 vCPUs (AMD EPYC)."]}}